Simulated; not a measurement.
{"formula": "CaY2As2", "space_group": "P4/mbm", "property": "optical response and colour of a metal", "method": {"name": "r²SCAN", "program": "dft", "known_error": "In our tests on 21 metals, its reflectance near 633 nm missed the measured one by 4 percentage points in the median, but by 19 to 28 in copper, TiN and AuAl₂, and in an earlier test by 38 in VN."}, "notes": ["The spectrum is that of independent particles, without local fields or spin–orbit coupling. The free electrons' damping isn't calculated, but taken as 0.1 eV. The transitions between bands are smeared by 0.1 eV, and their lifetimes, which would smooth peaks and dips, are left out.", "A reflectance is a flat surface's at normal incidence, and the colour is that of its mirror reflection in daylight. They and ε are means over polarisations. The film is free-standing and has that mean ε, and the sunlight is AM1.5G. The sphere is far smaller than the wavelength, and a value for a range is a mean over photon energy. The dip is the lowest clear local minimum from 390 to 750 nm, and its place is only rough."], "caution": "Some of these results are doubtful; see the notes after them.", "values": {"unscreened_plasma_energy_of_free_electrons_eV": null, "polarisation_of_plasmon_and_onset": "none, as they are those of the mean ε", "lowest_plasmon_eV": null, "interband_onset_eV": null, "reflectance_percent": {"450 nm": 32, "550 nm": 39, "633 nm": 38, "650 nm": 37}, "permittivity_at_633_nm": {"ε1": 9.1, "ε2": 11}, "dip_in_reflectance": {"wavelength_nm": 440, "reflectance_percent": 31}, "interband_ε2": {"0.5 eV": 19, "0.75 eV": 17, "1 eV": 16, "1.25 eV": 15, "1.5 eV": 8.7, "2 eV": 11, "3 eV": 7.7, "5 eV": 9.3}, "colour_CIELAB": {"L*": 68, "a*": -2, "b*": 8, "C*": 8}, "sunlight_absorbed_by_an_opaque_piece_percent": 61, "daylight_through_a_10_nm_film_percent": 38, "width_of_hyperbolic_range_eV": 0.0, "absorption_of_a_small_sphere_in_water_um2_per_um3": {"400 to 700 nm": 13, "700 to 1350 nm": 6.3}, "mean_interband_ε2_from_800_to_2500_nm": 15}, "structure": {"cell": {"a": 7.847, "c": 3.98}, "sites": [["Ca", "2a", 0, 0, 0], ["Y", "4h", 0.1548, 0.6548, 0.5], ["As", "4g", 0.3488, 0.8488, 0]], "relaxed_in": "r²SCAN", "starting_structure": "a calculated one from the Alexandria database"}, "ground_state": {"method": "r²SCAN", "program": "dft", "energy_above_hull_meV_per_atom": 113, "magnetic_order": "none"}, "notes_on_the_results": {"notes": ["In this method it is a semimetal, whose few free carriers depend on how the Fermi level is smeared. Their plasma energy comes out about 1.5 eV (1.6 across c and 1.1 along c), which is too rough to count as a value, and the plasmon gets none either.", "Up to 8 eV, the mean ε₂ of the transitions between bands has local peaks of 12 at 2.2 eV, 12 at 3.6 eV and 13 at 4.4 eV. It is already over 1 at 0.3 eV, the lowest energy that is looked at, so no onset is given.", "At 633 nm, depending on the polarisation, it reflects 37% across c and 40% along c, a contrast of 4 points by the unrounded values.", "Between 0.5 and 5 eV, a small sphere of it in water absorbs with its most prominent peak at 2.44 eV, where its cross-section for each volume is 17 μm² per μm³ and ε is 3.2 + 8.6i for the polarisation that absorbs most. By 5 eV that cross-section has risen further, to 51. The sphere's plasmon needs ε₁ near −3.5 and a small ε₂.", "From 4.57 eV to 5.27 eV, ε₁ is negative for one polarisation and positive for another. But to count as hyperbolic it has to be larger in size than ε₂ in both, and no such range is 0.05 eV wide. Within that stretch it comes nearest at 5.12 eV, where ε is −1.0 + 9.1i across c and 0.69 + 9.2i along c."]}, "run_times": {"this_property": ["r²SCAN single point with independent-particle optics (10 atoms, 252 k-points, 63-point k-mesh for the optics, 163 bands, k·p interpolation between the k-points): 1.8 min on 4 vCPUs (Intel Xeon)."]}}